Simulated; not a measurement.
{"material": "amorphous Si₉₄Al₆ oxide", "nominal_atomic_percent": {"Al": 2.02, "O": 66.33, "Si": 31.65}, "how_its_cells_were_made": "The learned potential PET-MAD-S 1.6 cooled 6 melts of about 101 atoms (starting temperature 4400 to 4500 K) at 96 to 99 K/ps, with its pressure corrected to DFT's, to 45% of their starting temperature, and then to 300 K in a few ps. VASP, in r²SCAN+rVV10 without spin, then relaxed each glass's atoms and volume at 0 K. Springs kept the hot anions from pairing. So fast a quench leaves more disorder than a real glass has, and the composition may really crystallise or unmix.", "cell": "Number 2 of 6. One cell's values scatter about the glass's.", "atoms_in_the_cell": {"Al": 2, "O": 67, "Si": 32}, "structure": {"method": "A learned potential's quench, last relaxed in r²SCAN+rVV10 by our DFT code.", "cubic_cell_side_angstrom": 11.374, "positions_angstrom": {"Al": [[8.21, 8.05, 3.25], [11.31, 3.48, 5.04]], "O": [[11.34, 8.07, 5.17], [2.87, 5.55, 9.52], [3.89, 8.46, 4.73], [4.51, 3.25, 7.29], [7.11, 6.91, 10.18], [3.64, 4.2, 4.98], [0.26, 5.37, 9.21], [3.62, 8.27, 2.19], [5.63, 10.4, 5.36], [10.55, 5.73, 0.34], [7.95, 10.14, 8.42], [7.49, 0.37, 1.16], [8.17, 9.37, 11.07], [9.64, 0.75, 8.07], [2.16, 4.45, 7.34], [9.11, 7.86, 9.08], [4.19, 9.67, 0.08], [8.91, 5.26, 9.73], [4.43, 5.83, 6.84], [0.75, 2.58, 0.89], [11.37, 5.46, 5.34], [5.74, 8.1, 6.51], [11.13, 3.36, 3.31], [7.22, 2.85, 0.79], [10.01, 3.64, 6.2], [1.03, 2.29, 5.59], [4.51, 0.67, 7.87], [5.48, 10.22, 2.26], [10.38, 10.1, 1.11], [1.54, 10.13, 0.11], [1.94, 6.89, 3.92], [2.57, 8.06, 10.21], [0.41, 7.92, 0.93], [4.34, 6.13, 3.4], [3.65, 9.72, 6.98], [10.02, 9.78, 6.79], [9.26, 7.78, 1.65], [8.85, 1.19, 10.57], [9.39, 6.07, 7.46], [0.28, 0.85, 2.72], [8.08, 11.32, 6.04], [1.95, 0.38, 7.26], [10.5, 3.44, 10.49], [0.1, 1.11, 10.09], [6.93, 6.22, 7.84], [5.29, 3.81, 2.63], [7.85, 4.3, 2.9], [10.6, 10.48, 4.36], [8.0, 9.65, 2.37], [1.09, 9.75, 2.68], [6.1, 8.01, 1.04], [10.93, 6.45, 2.98], [9.61, 2.0, 1.59], [1.74, 11.25, 4.7], [4.57, 6.5, 11.14], [6.11, 1.6, 5.93], [2.93, 10.58, 9.38], [7.03, 0.43, 3.72], [8.85, 8.59, 4.71], [7.13, 6.78, 3.38], [10.13, 10.28, 9.77], [6.59, 5.37, 0.87], [8.78, 5.63, 4.98], [3.56, 1.48, 5.56], [4.65, 7.45, 8.76], [6.18, 4.85, 4.84], [1.65, 3.23, 9.75]], "Si": [[3.65, 4.44, 6.62], [5.49, 6.85, 7.51], [0.55, 9.51, 1.18], [8.92, 10.87, 7.31], [8.81, 9.34, 9.55], [3.43, 7.44, 3.58], [8.98, 9.34, 1.05], [4.72, 9.18, 5.9], [10.03, 0.54, 9.64], [1.7, 4.64, 8.91], [10.69, 6.86, 1.45], [4.84, 8.98, 1.39], [4.69, 1.76, 6.69], [3.65, 6.89, 9.89], [0.4, 6.74, 4.36], [11.12, 2.26, 2.15], [3.25, 11.01, 7.88], [2.81, 9.6, 10.62], [0.59, 10.96, 3.64], [8.24, 6.46, 8.83], [10.39, 5.02, 10.23], [6.69, 0.24, 5.3], [2.0, 1.06, 5.77], [6.7, 4.05, 1.77], [4.82, 4.69, 3.95], [9.76, 5.22, 6.2], [0.47, 2.57, 10.67], [6.9, 10.95, 2.39], [6.17, 6.68, 0.05], [7.51, 5.38, 4.07], [10.19, 9.22, 5.29], [8.34, 1.68, 0.66]]}}, "density": {"method": "The volume that VASP's r²SCAN+rVV10 gave after the learned potential's quench.", "known_error": "It was 4% from the measured density (root mean square) in 45 oxide glasses and dense films.", "g_per_cm3": 2.28}, "thermal_conductivity": {"method": "Calculated by the harmonic theory of Allen and Feldman, in r²SCAN+rVV10 without spin, by our plane-wave PAW DFT code. That relaxed the cell's atoms again at its volume, to 0.003 eV/Å, and found its force constants by perturbation theory, at 500 eV and Γ. They were interpolated to 4×4×4 wavevectors, with the long-ranged forces of the Born charges. A mode's diffusivity sums its couplings to the others by the heat flux, and we gave that sum's delta function a Gaussian's standard deviation of 1.5 meV, which is four spacings of the lower half of the modes. The modes have Bose–Einstein statistics, and the structure is frozen at every temperature. Anharmonicity, the long free paths of sound waves, any electrons' heat and a film's interfaces are left out.", "known_error": "It usually reads low, and it failed its check on films. For about 55 bulk oxide glasses at room temperature, it gave a median 0.8 of the measured value, and 0.65 to 1.1 for eight in ten. About a quarter of those were measured as diffusivities, which we multiplied by our own heat capacities. For 19 oxide and nitride films the median was 0.8 too, but that range was 0.5 to 1.6, and it predicted the changes between one laboratory's films no better than assuming none. In–Zn and In–Ga–Zn oxides read 0.45 to 0.75, and no oxide of Hf or Zr could be checked. Other temperatures are nearly unchecked, and the cold values can be much lower still, as Si₃N₄'s was at 100 K.", "at_300_k_w_per_m_k": 0.917, "along_x_y_and_z_at_300_k_w_per_m_k": [0.843, 0.83, 1.08], "by_temperature_w_per_m_k": {"100 K": 0.457, "150 K": 0.637, "200 K": 0.761, "250 K": 0.85, "300 K": 0.917, "400 K": 1.01, "500 K": 1.07, "600 K": 1.11}}, "dielectric_response": {"method": "Perturbation theory in r²SCAN+rVV10 by our DFT code, on a shifted 2×2×2 mesh, with the ions' part from the harmonic modes at Γ. One soft mode can dominate that part in a cell.", "known_error": "These weren't themselves checked against measurements. In 356 oxide cells both constants were a median 2% above those of a method in VASP, whose static constant erred by about 25% against measured oxides. That one was 1.6 to 1.8 times too high for five of nine films with much La or Zr, and only 0.4 to 0.6 of the four highest measured constants, those of Nb₂O₅, SrTa₂O₆, LaLuO₃ and a bismuth borate.", "electronic_dielectric_constant": 2.19, "static_dielectric_constant": 4.11, "mean_born_charges_e": {"Al": 2.61, "O": -1.61, "Si": 3.2}}, "run_times": ["r²SCAN+rVV10 relaxation, perturbation theory with a field and Allen–Feldman sums in our DFT code (101 atoms): 468 s on 16 vCPUs (AMD EPYC)."]}